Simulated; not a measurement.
{"material": "amorphous Mg₂Sc₂O₅ on monolayer WS₂", "family": "amorphous insulators on monolayer channels", "design": {"channel": "WS2", "host": "Mg", "guest": "Sc", "share": 0.5, "nitrogen": 0}, "what": "band alignment of amorphous Mg₂Sc₂O₅ and monolayer WS₂, as the mean of 16 stacks", "method": "A stack is periodic, with one perfect trigonal prismatic sheet of 12 formula units between the two faces of a film of the insulator. The film was melted and quenched alone by the learned potential PET-MAD, with every mass set to 25 u, and four hydrogens on each face, which extra anions balance (two H₂O in an oxide). Restraints kept it within 21 Å, the anions apart, and each hydrogen on an anion near its face. That potential, with D3's dispersion, laid the sheet on the film and set the stack's height. Then r²SCAN+rVV10 relaxed its atoms for up to about eight steps at Γ, and r²SCAN at one other k-point lined up the sheet and the film's middle by the potentials at their atoms. The insulator's edges are medians over 6 cells of the glass alone, which PET-MAD quenched and r²SCAN relaxed. They are from PBE0 with 1/ε∞ of exact exchange, in one snapshot of PET-MAD's zero-point and 300 K vibrations. The sheet is cut from the 2H crystal, as r²SCAN+rVV10 relaxes that. Its edges are the free sheet's in HSE06, each moved as spin–orbit coupling moves r²SCAN's. The code is our DFT code, but for the crystal, the spin–orbit shifts and the glass's ε∞, which are VASP's. The optical permittivity is from r²SCAN in VASP.", "check_against_measurements": {"summary": "This method failed its check, against 20 barriers for holes by photoemission on MoS₂ and WS₂ of one or more layers. A change of insulator was 1.31 eV off (root mean square), where 0.5 was allowed and predicting no change gives 1.28. The values were 1.0 eV off, and the worst, one each of TiO₂ and ZnO, 2.5 eV. Three changes of channel on silica were 0.95 eV off, against 0.57. Six conduction edges by internal photoemission were from 0.4 eV too low to 1.4 eV too high. These figures are from before hydrogen was tethered to the anions in the melt. The channel's gap, which the barrier for electrons subtracts, is unchecked, as are the density, the permittivity and the bonds.", "properties": {}}, "caveats": ["The barriers rest on the dipoles of the film's faces, which the potential and the assumed amount of hydrogen set, and the standard errors leave that out. The potential feels no long-range field, and nothing keeps a film unpolarised. So a stack's barriers are for the film's middle, between faces whose own can differ by 2 eV. An insulator that is grown on a sheet may meet it quite differently, and its screening of the sheet's gap isn't included.", "A stack has a gap if r²SCAN gives it over 0.3 eV at its one k-point. The others are averaged in, and the mean is unsound if they are the majority.", "By our own rule, a cell is partly crystallised if its cations' strongest Bragg peak is over half a perfect crystal's. Glassy ones have 0.15 to 0.4 of it, and some lie between.", "The hybrid's gaps of these glasses can miss those of real films by about 2 eV either way. Silica's is 9.9 eV against a measured 8.9 (Afanas'ev and Stesmans, 2000).", "The quick quench leaves defects in some films, such as molecules of water, or silicon with under four anions."], "percent_of_stacks_with_a_gap": 100.0, "channel_gap_ev": 2.09, "values": {"electron_barrier_ev": 2.546, "hole_barrier_ev": 1.136, "insulator_gap_ev": 5.772, "density_g_cm3": 3.302, "optical_permittivity": 3.541}, "standard_errors_of_sampling": {"electron_barrier_ev": 0.115, "hole_barrier_ev": 0.09, "insulator_gap_ev": 0.101, "density_g_cm3": 0.025, "optical_permittivity": 0.02}, "standard_deviation_between_stacks_ev": 0.324, "with_the_glass_edges_from": {"r2scan": {"electron_barrier_ev": 1.997, "hole_barrier_ev": 0.007}, "hse06": {"electron_barrier_ev": 2.257, "hole_barrier_ev": 0.739}, "dielectric_dependent_pbe0_at_rest": {"electron_barrier_ev": 2.68, "hole_barrier_ev": 1.353}}, "partly_crystallised_but_counted_with_the_rest": {"stacks": "0 of 16", "cells_of_the_glass": "1 of 6"}, "estimate_for_four_sheets": {"how": "No such stack was calculated. Four free sheets' edges are placed by the potentials at their outermost sheet's atoms, in the monolayer's line-up. They are from a 6×6 k-mesh, which can widen the gap by about 0.1 eV.", "electron_barrier_ev": 2.581, "hole_barrier_ev": 1.517, "channel_gap_ev": 1.674}, "definitions": "The barrier for holes is the channel's valence edge less the insulator's, and that for electrons is the insulator's conduction edge less the channel's. By our own rule, the glass's valence edge passes over one filled level for every 20 anions, which in oxides usually puts it 0.2 to 0.7 eV under the highest, and with nitrogen can put it further. Its conduction edge passes over up to as many empty levels that are spread over fewer than ten atoms.", "run_times": ["r²SCAN and HSE06 on the channel in our DFT code, 2 runs (3 to 12 atoms): 22 to 28 s each on 16 vCPUs (AMD EPYC, Intel Xeon).", "melt, quench and vibrations of the glass with PET-MAD, 6 runs (117 atoms): 1,901 to 2,045 s each on 4 vCPUs (AMD EPYC).", "r²SCAN relaxation of the glass in our DFT code, 6 runs (117 atoms): 92 to 457 s each on 16 vCPUs (AMD EPYC, Intel Xeon).", "levels of the glass in our DFT code, once with HSE06 and twice with dielectric-dependent PBE0, 6 runs (117 atoms): 309 to 605 s each on 16 vCPUs (AMD EPYC, Intel Xeon).", "melt and quench of the film with PET-MAD, 16 runs (138 atoms): 1,009 to 2,768 s each on 4 vCPUs (AMD EPYC, Intel Xeon).", "relaxation of the sheet on the film with PET-MAD and D3, 16 runs (174 atoms): 418 to 771 s each on 4 vCPUs (AMD EPYC).", "r²SCAN+rVV10 relaxation of the stack in our DFT code, 16 runs (174 atoms): 67 to 212 s each on 16 vCPUs (AMD EPYC, Intel Xeon)."]}